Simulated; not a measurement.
{"formula": "Sc6AsS5", "space_group": "C2/m", "property": "electric field gradients and quadrupole couplings", "method": {"name": "r²SCAN", "program": "dft", "known_error": "In our tests on 74 crystals, 83 quadrupole couplings of various elements lay typically 10% from the measured ones, and within 25% four times in five, though small ones can be far off."}, "notes": ["The gradients are for atoms at rest. Vzz is the tensor's principal value of largest size. A coupling is the size of eQVzz/h, for the isotope's tabulated quadrupole moment Q (Stone, IAEA, INDC(NDS)-0833, 2021). A site's number counts its element's sites in the structure's order."], "caution": "Some of these results are doubtful; see the notes after them.", "structure": {"cell": {"a": 6.437, "b": 11.146, "c": 6.441, "beta": 109.44}, "sites": [["Sc", "4i", 0.2518, 0, 0.7469], ["Sc", "8j", 0.2474, 0.3325, 0.747], ["As", "2a", 0, 0, 0], ["S", "2d", 0, 0.5, 0.5], ["S", "4g", 0, 0.333, 0], ["S", "4h", 0, 0.1662, 0.5]], "relaxed_in": "r²SCAN", "starting_structure": "a calculated one from the Alexandria database"}, "values": {"sites": {"Sc1": {"Vzz_1e21_V_per_m2": -1.45, "asymmetry": 0.02, "isotope": "45Sc", "quadrupole_coupling_size_MHz": 7.73, "highest_NQR_line_MHz": 1.66}, "Sc2": {"Vzz_1e21_V_per_m2": -1.39, "asymmetry": 0.02, "isotope": "45Sc", "quadrupole_coupling_size_MHz": 7.38, "highest_NQR_line_MHz": 1.58}, "As": {"Vzz_1e21_V_per_m2": 0.27, "asymmetry": 0.25, "Vzz_axis": "towards a neighbouring Sc", "isotope": "75As", "quadrupole_coupling_size_MHz": 2.01, "highest_NQR_line_MHz": 1.01}, "S1": {"Vzz_1e21_V_per_m2": -0.5, "asymmetry": 0.9, "isotope": "33S", "quadrupole_coupling_size_MHz": 0.847, "highest_NQR_line_MHz": 0.477}, "S2": {"Vzz_1e21_V_per_m2": 0.52, "asymmetry": 0.13, "isotope": "33S", "quadrupole_coupling_size_MHz": 0.865, "highest_NQR_line_MHz": 0.434}, "S3": {"Vzz_1e21_V_per_m2": -0.36, "asymmetry": 0.97, "isotope": "33S", "quadrupole_coupling_size_MHz": 0.606, "highest_NQR_line_MHz": 0.348}}}, "ground_state": {"method": "r²SCAN", "program": "dft", "energy_above_hull_meV_per_atom": 12, "magnetic_order": "none"}, "notes_on_the_results": {"notes": ["At As, a coarser mesh of k-points changes the gradient by 11%.", "By Löwdin's projections, As's p orbital along the axis of Vzz holds 1.40 electrons, and the two across it 1.40 each on average. These counts move charge from anions to cations, so they compare only between sites with like neighbours, and to about 0.03 electron. In our tests an imbalance of under 0.2 electron followed the gradient poorly.", "At Sc1, Sc2, S1, S2 and S3, a coarser mesh of k-points may change the gradient by up to a quarter, or by 0.04 × 10²¹ V/m² where it is small.", "Where the asymmetry is near 1, Vzz's sign and axis say little."]}, "run_times": {"this_property": ["r²SCAN single point with electric field gradients, 2 runs (12 atoms): 13 s (8×8×8 k-mesh) and 15 s (864 k-points) on 16 vCPUs (AMD EPYC).", "r²SCAN single point (12 atoms, 8×8×8 k-mesh): 17 s on 16 vCPUs (AMD EPYC).", "Together these used 12 vCPU-minutes."]}}